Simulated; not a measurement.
{"step": "Ta(NH)Cl4* + H* → Ta(NH)Cl3* + HCl*", "face": "ε-TaN(10-11)", "about": "Part of a network of reactions for the thermal atomic layer deposition of TaN on itself. The slab was cut from the crystal at rev-vdW-DF2's lattice (a = 5.210, c = 2.913 Å), and is 9.2 Å thick, with its lowest 58% of atoms held and N outermost. In rev-vdW-DF2 it had the lowest surface energy of 12 endings with the film's own formula, of 4 low-index faces that aren't polar, each in its smallest cell. In rev-vdW-DF2's tests of this slab with Cl, CO and an adatom, a finer k-mesh than the energies' moved an energy of adsorption by up to 0.02 eV (0.7%), a wider cell (where the site was the same) by 0.006 eV (0.3%), and more held layers by 0.03 eV (1.1%), where the percentages are of those energies' mean size. Vibrations are taken on a rigid slab, so by the reduced mass the stretch of a bond to one of its N, other than H's, can be a quarter or more too low. The film is taken to be this form of the crystal, though it may grow in another, or be amorphous.", "method": "Plane-wave PAW DFT in our DFT code. rev-vdW-DF2 made the structures and vibrations, from starts that learned potentials proposed, and r²SCAN+rVV10, optB88-vdW and RPBE are single points on those structures. optB88-vdW is close kin to rev-vdW-DF2, so their agreement shows little, and RPBE has no dispersion, so it binds large fragments too weakly. A star marks what is adsorbed. Each fragment is alone in its cell on a clean face, where a film that grows is crowded and rough. Energies are electronic, with no zero-point energy unless they say so. The slab is Ta48N48, with its lowest 56 atoms held, in a cell of 1.12 nm² by 25 Å, with a dipole correction. Its k-mesh is 2×2 shifted for structures and 3×3 shifted for energies, which are extrapolated from a Gaussian smearing of 0.2 eV. Each energy had a search for lower electronic states. rev-vdW-DF2's also tested for a magnet, and the other methods have spin only where it found one. Wavenumbers are with the slab held still, so by the reduced mass the stretch of a bond to one of its atoms is too low, by up to about half where that atom is much the lighter. Reactants and products are each at their lowest found, and apart, from runs that aren't among those timed here. Atoms count as bonded within 1.22 times the sum of their covalent radii plus 0.1 Å, and hollows of different stacking aren't told apart.", "search": "The learned potential PET-MAD began 36 scans and 80 guesses with the bonds half made, and refined the lowest. Another learned potential climbed from 32 copies of the lowest tops. A second search began from a low pose of Ta(NH)Cl4* that DFT had relaxed. DFT tried 1 of the lowest paths, and a lower one may exist. Moves between sites and conformers are taken to be faster than the step. One calculator jumped between all these structures, which is the likely cause of any warning on its trajectory's energy.", "known_errors": ["Against 15 barriers of small molecules on Ru, Rh, Ir and NiAl, derived from measurements (three are those of functionals that match molecular beams, one of them RPBE), the mean absolute error was 0.41 eV (46% of the mean size) in rev-vdW-DF2, 0.50 (55%) in r²SCAN+rVV10, 0.35 (39%) in optB88-vdW and 0.16 (18%) in RPBE. On average rev-vdW-DF2 put the 7 from the gas 0.56 eV (77%) too low, the 5 splittings on the surface 0.29 eV (31%) too low and the 3 recombinations 0.28 eV (22%) too high. In rev-vdW-DF2, 29 differences between them of over 0.2 eV (0.87 on average) were 58% off, and 86% had the right sign. So rev-vdW-DF2 missed our pass mark (0.2 eV and 25%, with differences under 50% off and 85% right in sign). RPBE met it. Trends between faces are barely tested. No measured case had a halogen, a precursor or a large ligand, or was on Mo or a silicide.", "In all 26 whole reactions that were checked against tabulated enthalpies (of metal halides, carbonyls and RuO₄), all four methods put the way from the gaseous precursor to the film too far uphill, by a mean 1.6 to 1.9 eV a molecule (47% to 57% of the mean size). Their spread doesn't show this error, and how it's shared among the steps is unknown.", "A random 162 steps were searched again on PET-MAD alone, about three times as hard and from another seed. In rev-vdW-DF2 its top was over 0.1 eV lower (about 14% of a typical barrier) in 24, and that much higher in 11. Only 10 of the lower ones were converged saddles that lead to the products, and those were at most 0.5 eV lower.", "As a test of the program alone, VASP made r²SCAN+rVV10 single points on the same structures for 1099 steps of smaller fragments without spin. Its barriers differed from our DFT code's by a mean 0.004 eV (0.6% of their mean size), and by at most 0.03."], "outcome": "On the lowest proposed path DFT couldn't converge this step's saddle, so the barrier is only an estimate, which may be too high or too low. The top is no stationary point: DFT relaxed it with its reacting coordinates held where PET-MAD's path was highest, and with springs on any other bond within the adsorbate that was about to part. ", "in_rev-vdW-DF2": {"apart": {"Ta(NH)Cl4*": "Ta to 1 N and 2 Ta; Cl to 1 Ta (×3); N to 2 Ta", "H*": "H to 2 Ta", "Ta(NH)Cl3*": "Ta to 1 N and 4 Ta; Cl to 1 Ta; N to 2 Ta"}, "at_the_top": {"bonds_to_the_slab_Å": {"Ta1–N(s)": [1.92], "Ta1–Ta(s)": [2.87, 2.92], "Cl2–Ta(s)": [2.55], "Cl3–Ta(s)": [2.55], "Cl4–Ta(s)": [2.58, 2.82], "N6–Ta(s)": [2.19, 2.2]}, "own_bonds_Å": {"Ta1–Cl2": 2.52, "Ta1–Cl4": 2.69, "Ta1–Cl5": 2.35, "Ta1–N6": 2.09, "N6–H7": 1.03, "Cl3–H8": 1.38}, "bader_charge_e": -1.13, "bader_charges_e": {"Ta1": 1.88, "Cl2": -0.6, "Cl3": -0.35, "Cl4": -0.66, "Cl5": -0.61, "N6": -1.4, "H7": 0.35, "H8": 0.26}, "work_function_eV": {"clean": 4.28, "with_it": 4.57}, "d_band_centre_of_the_bonded_atoms_when_clean_eV": 0.88, "largest_move_of_a_slab_atom_Å": 0.22, "wavenumbers_cm-1": "95i 38 67 73 92 100 101 108 161 169 191 199 215 264 349 352 436 447 476 578 634 873 1716 3254", "structure_Å": "Ta1 0.00 0.00 1.68; Cl2 -2.47 0.41 1.99; Cl3 2.90 -3.14 1.88; Cl4 2.42 1.16 1.44; Cl5 0.66 -0.25 3.92; N6 -0.88 -1.60 0.67; H7 -1.54 -2.12 1.27; H8 2.08 -2.04 1.74; Ta(s) 1.40 -0.19 -0.82; Ta(s) -1.97 -0.07 -0.47; N(s) -0.22 1.04 0.08; Ta(s) 3.57 -2.75 -0.54; Ta(s) 3.51 2.45 -0.50; Ta(s) -0.54 -2.74 -1.17"}}, "notes": ["HCl* has no energy, as it relaxed to Cl* + H*."], "doubts": ["Some of these results are doubtful; see the notes after them."], "notes_on_the_results": {"doubts": ["Ta(NH)Cl4* is 0.61 eV higher in rev-vdW-DF2 in the lowest pose found with no bond past the usual limit."]}, "run_times": ["a search for a fragment's poses with the learned potential PET-MAD (103 atoms): 798 s on 16 vCPUs (AMD EPYC).", "a search for a step's saddles with the learned potential PET-MAD, 2 runs (104 atoms): 1,116 to 3,674 s each on 16 vCPUs (AMD EPYC, Intel Xeon).", "rev-vdW-DF2 search for a saddle and its ends in our DFT code, with the learned potential PET-MAD choosing the steps, 2 runs (104 atoms): 1,231 to 1,725 s each on 16 vCPUs (AMD EPYC).", "rev-vdW-DF2 relaxation of a slab in our DFT code (96 atoms): 72 s on 16 vCPUs (AMD EPYC).", "rev-vdW-DF2 single point on a slab in our DFT code, with a search for lower electronic states, 3 runs (96 to 104 atoms): 51 to 1,028 s each on 16 vCPUs (AMD EPYC, Intel Xeon).", "r²SCAN+rVV10 single point on a slab in our DFT code, with a search for lower electronic states, 2 runs (96 to 104 atoms): 514 to 954 s each on 16 vCPUs (Intel Xeon).", "optB88-vdW single point on a slab in our DFT code, with a search for lower electronic states, 2 runs (96 to 104 atoms): 78 to 381 s each on 16 vCPUs (AMD EPYC, Intel Xeon).", "RPBE single point on a slab in our DFT code, with a search for lower electronic states, 2 runs (96 to 104 atoms): 153 to 199 s each on 16 vCPUs (Intel Xeon).", "searches for saddles and their ends with a learned potential, and not DFT (104 atoms): 60 s on one shared H100.", "rev-vdW-DF2 force constants of an adsorbate by finite differences in our DFT code, 2 runs (104 atoms): 523 to 629 s each on 16 vCPUs (AMD EPYC)."]}